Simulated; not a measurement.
{"series": "Ions by the loss of I from SiClIX2, in the gas", "what_changes": "the ligand X", "about": "These values are gathered from the members' own records, and the series may have further members that aren't given here. A pair of members is compared in the methods that have both. The methods disagree on it if two put it in opposite orders, each by more than any stated margin, and it's otherwise too close to tell if one is within that margin. Signs are counted likewise. A percentage is null where the mean size is within the margin. Agreement between methods doesn't show that they're right.", "quantities": [{"quantity": "the threshold at 0 K of dissociative attachment, with the electron on what is lost, in eV", "methods_and_checks": ["A threshold is the least energy that an electron has to bring for the parts at rest, with no barrier or resonance calculated, and a negative one means that the step gives out energy. Single points in PySCF, in a triple-zeta basis with diffuse functions (quadruple zeta for CCSD(T)), on ωB97X-D3(BJ) structures, with a shared spin–orbit shift and, unless the value is vertical, zero-point energy. A member may never have been made. Each ion has the lowest form that any start reached. Other isomers weren't searched for, and may lie lower. Thresholds of attachment aren't checked against measurements."], "members": [{"member": "e⁻ + SiH2ClI → SiH2Cl + I⁻ (X = H)", "ωB97M-V": 0.21, "PBE0-D3(BJ)": 0.17, "r²SCAN-D4": 0.06, "B2GP-PLYP-D3(BJ)": 0.22, "CCSD(T)": 0.18}, {"member": "e⁻ + SiF2ClI → SiF2Cl + I⁻ (X = F)", "ωB97M-V": 0.36, "PBE0-D3(BJ)": 0.28, "r²SCAN-D4": 0.19, "B2GP-PLYP-D3(BJ)": 0.35, "CCSD(T)": 0.33}, {"member": "e⁻ + SiClBr2I → SiClBr2 + I⁻ (X = Br)", "ωB97M-V": 0.06, "PBE0-D3(BJ)": 0.0, "r²SCAN-D4": -0.14, "B2GP-PLYP-D3(BJ)": 0.07, "CCSD(T)": 0.03}], "agreement": {"margin": 0.05, "all methods": {"on_each_member's_sign": {"agree": 2, "disagree": 1}, "on_each_pair's_order": {"agree": 3, "disagree": 0}}, "PBE0-D3(BJ) against ωB97M-V": {"on_each_member's_sign": {"agree": 2, "disagree": 0, "too_close_to_tell": 1}, "on_each_pair's_order": {"agree": 3, "disagree": 0}, "mean_difference": -0.06, "mean_absolute_difference_as_percent_of_the_mean_size": 28.6, "mean_absolute_difference_in_changes_between_members_as_percent_of_their_mean_size": 13.3}, "r²SCAN-D4 against ωB97M-V": {"on_each_member's_sign": {"agree": 2, "disagree": 1}, "on_each_pair's_order": {"agree": 3, "disagree": 0}, "mean_difference": -0.173, "mean_absolute_difference_as_percent_of_the_mean_size": 82.5, "mean_absolute_difference_in_changes_between_members_as_percent_of_their_mean_size": 16.7}, "B2GP-PLYP-D3(BJ) against ωB97M-V": {"on_each_member's_sign": {"agree": 3, "disagree": 0}, "on_each_pair's_order": {"agree": 3, "disagree": 0}, "mean_difference": 0.00333, "mean_absolute_difference_as_percent_of_the_mean_size": 4.8, "mean_absolute_difference_in_changes_between_members_as_percent_of_their_mean_size": 6.7}, "CCSD(T) against ωB97M-V": {"on_each_member's_sign": {"agree": 2, "disagree": 0, "too_close_to_tell": 1}, "on_each_pair's_order": {"agree": 3, "disagree": 0}, "mean_difference": -0.03, "mean_absolute_difference_as_percent_of_the_mean_size": 14.3, "mean_absolute_difference_in_changes_between_members_as_percent_of_their_mean_size": 0.0}}}, {"quantity": "the threshold at 0 K of dissociative ionisation, in eV", "methods_and_checks": ["A threshold is the least energy that an electron has to bring for the parts at rest, with no barrier or resonance calculated, and a negative one means that the step gives out energy. Single points in PySCF, in a triple-zeta basis with diffuse functions (quadruple zeta for CCSD(T)), on ωB97X-D3(BJ) structures, with a shared spin–orbit shift and, unless the value is vertical, zero-point energy. A member may never have been made. Each ion has the lowest form that any start reached. Other isomers weren't searched for, and may lie lower. The check that follows covers only the members that are marked as within it. On 16 measured thresholds of dissociative ionisation (of halomethanes, three hydrides and three carbonyls), ωB97M-V is off by a mean of 0.25 eV (2.1%), which passes the limit of 3% that was set beforehand, as do its trends."], "members": [{"member": "e⁻ + SiH2ClI → SiH2Cl⁺ + I + 2 e⁻ (X = H)", "ωB97M-V": 10.89, "PBE0-D3(BJ)": 11.11, "r²SCAN-D4": 11.11, "B2GP-PLYP-D3(BJ)": 10.95, "CCSD(T)": 10.97}, {"member": "e⁻ + SiF2ClI → SiF2Cl⁺ + I + 2 e⁻ (X = F)", "ωB97M-V": 11.73, "PBE0-D3(BJ)": 11.92, "r²SCAN-D4": 11.89, "B2GP-PLYP-D3(BJ)": 11.8, "CCSD(T)": 11.79}, {"member": "e⁻ + SiClBr2I → SiClBr2⁺ + I + 2 e⁻ (X = Br)", "ωB97M-V": 10.58, "PBE0-D3(BJ)": 10.73, "r²SCAN-D4": 10.66, "B2GP-PLYP-D3(BJ)": 10.64, "CCSD(T)": 10.62}], "agreement": {"margin": 0.05, "all methods": {"on_each_member's_sign": {"agree": 3, "disagree": 0}, "on_each_pair's_order": {"agree": 3, "disagree": 0}}, "PBE0-D3(BJ) against ωB97M-V": {"on_each_member's_sign": {"agree": 3, "disagree": 0}, "on_each_pair's_order": {"agree": 3, "disagree": 0}, "mean_difference": 0.187, "mean_absolute_difference_as_percent_of_the_mean_size": 1.7, "mean_absolute_difference_in_changes_between_members_as_percent_of_their_mean_size": 6.1}, "r²SCAN-D4 against ωB97M-V": {"on_each_member's_sign": {"agree": 3, "disagree": 0}, "on_each_pair's_order": {"agree": 3, "disagree": 0}, "mean_difference": 0.153, "mean_absolute_difference_as_percent_of_the_mean_size": 1.4, "mean_absolute_difference_in_changes_between_members_as_percent_of_their_mean_size": 12.2}, "B2GP-PLYP-D3(BJ) against ωB97M-V": {"on_each_member's_sign": {"agree": 3, "disagree": 0}, "on_each_pair's_order": {"agree": 3, "disagree": 0}, "mean_difference": 0.0633, "mean_absolute_difference_as_percent_of_the_mean_size": 0.6, "mean_absolute_difference_in_changes_between_members_as_percent_of_their_mean_size": 0.9}, "CCSD(T) against ωB97M-V": {"on_each_member's_sign": {"agree": 3, "disagree": 0}, "on_each_pair's_order": {"agree": 3, "disagree": 0}, "mean_difference": 0.06, "mean_absolute_difference_as_percent_of_the_mean_size": 0.5, "mean_absolute_difference_in_changes_between_members_as_percent_of_their_mean_size": 3.5}}}, {"quantity": "the threshold at 0 K of dissociative attachment, with the electron on what remains, in eV", "methods_and_checks": ["A threshold is the least energy that an electron has to bring for the parts at rest, with no barrier or resonance calculated, and a negative one means that the step gives out energy. Single points in PySCF, in a triple-zeta basis with diffuse functions (quadruple zeta for CCSD(T)), on ωB97X-D3(BJ) structures, with a shared spin–orbit shift and, unless the value is vertical, zero-point energy. A member may never have been made. Each ion has the lowest form that any start reached. Other isomers weren't searched for, and may lie lower. Thresholds of attachment aren't checked against measurements."], "members": [{"member": "e⁻ + SiH2ClI → SiH2Cl⁻ + I (X = H)", "ωB97M-V": 1.21, "PBE0-D3(BJ)": 1.38, "r²SCAN-D4": 1.38, "B2GP-PLYP-D3(BJ)": 1.4, "CCSD(T)": 1.27}, {"member": "e⁻ + SiF2ClI → SiF2Cl⁻ + I (X = F)", "ωB97M-V": 0.52, "PBE0-D3(BJ)": 0.73, "r²SCAN-D4": 0.8, "B2GP-PLYP-D3(BJ)": 0.7, "CCSD(T)": 0.64}, {"member": "e⁻ + SiClBr2I → SiClBr2⁻ + I (X = Br)", "ωB97M-V": -0.17, "PBE0-D3(BJ)": 0.03, "r²SCAN-D4": 0.03, "B2GP-PLYP-D3(BJ)": 0.0, "CCSD(T)": -0.1}], "agreement": {"margin": 0.05, "all methods": {"on_each_member's_sign": {"agree": 2, "disagree": 0, "too_close_to_tell": 1}, "on_each_pair's_order": {"agree": 3, "disagree": 0}}, "PBE0-D3(BJ) against ωB97M-V": {"on_each_member's_sign": {"agree": 2, "disagree": 0, "too_close_to_tell": 1}, "on_each_pair's_order": {"agree": 3, "disagree": 0}, "mean_difference": 0.193, "mean_absolute_difference_as_percent_of_the_mean_size": 30.5, "mean_absolute_difference_in_changes_between_members_as_percent_of_their_mean_size": 2.9}, "r²SCAN-D4 against ωB97M-V": {"on_each_member's_sign": {"agree": 2, "disagree": 0, "too_close_to_tell": 1}, "on_each_pair's_order": {"agree": 3, "disagree": 0}, "mean_difference": 0.217, "mean_absolute_difference_as_percent_of_the_mean_size": 34.2, "mean_absolute_difference_in_changes_between_members_as_percent_of_their_mean_size": 8.0}, "B2GP-PLYP-D3(BJ) against ωB97M-V": {"on_each_member's_sign": {"agree": 2, "disagree": 0, "too_close_to_tell": 1}, "on_each_pair's_order": {"agree": 3, "disagree": 0}, "mean_difference": 0.18, "mean_absolute_difference_as_percent_of_the_mean_size": 28.4, "mean_absolute_difference_in_changes_between_members_as_percent_of_their_mean_size": 1.4}, "CCSD(T) against ωB97M-V": {"on_each_member's_sign": {"agree": 3, "disagree": 0}, "on_each_pair's_order": {"agree": 3, "disagree": 0}, "mean_difference": 0.0833, "mean_absolute_difference_as_percent_of_the_mean_size": 13.2, "mean_absolute_difference_in_changes_between_members_as_percent_of_their_mean_size": 4.3}}}]}